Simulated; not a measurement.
{"material": "amorphous SiO₂", "defect": "Sn in place of Si", "method": "These results are calculated by density functional theory, in the hybrid HSE06 unless a key names another functional. The film is modelled by 6 periodic cells, with no surface, which were chosen from 12 for a low energy, a wide gap and few dangling bonds. First the learned potential PET-MAD-S 1.6 quenched them from the melt at about 80 K/ps, with springs to keep hot anions from pairing. r²SCAN then aged each by keeping whichever of over 100 local disturbances lowered it, and r²SCAN+rVV10 relaxed it to zero stress. Plain r²SCAN then relaxed its atoms once more. Each site is a random Si atom of a cell. The film only relaxes about the defect, and isn't melted or annealed with it, so an impurity that was there during growth may be bonded otherwise. Our plane-wave PAW DFT code relaxed each charge at fixed volume and spin, first in r²SCAN (500 eV) from distorted starts and from the neighbouring charges' structures, and then in HSE06 (450 eV) from the best of those, at the k-point (¼, ¼, ¼), with Γ too for the band edges. Spin–orbit coupling and zero-point motion are left out. Charged cells have Kumagai and Oba's correction, and vertical levels that of Gake et al., both in our own code, with the film's dielectric constants from perturbation theory in r²SCAN, at Γ in one to three of its cells.", "known_error": "In our tests, mostly on vacancies, H and main-group guests in oxides and nitrides, a site's thermodynamic level in HSE06 moved by 0.05 eV in VASP at the same structures (root mean square), by 0.2 in a cell four times as large, and by 0.2 with 60% more starts, which moved a mean of six sites by 0.1. Most hardly moved, and a few by 1 eV or more. Those starts moved HSE06's vertical levels by 0.4 eV, and formation energies in both HSE06 and r²SCAN by 0.2, apart from two sites in Si₃N₄. Where we compared them, HSE06's gaps of such cells lay from about 1.5 eV under measured ones (SiO₂ and AlN) to about 1 over (Nb₂O₅), so whether a level near an edge is in a real film's gap isn't settled.", "check_against_measurements": "In HSE06, eleven vertical levels in amorphous oxides were 0.9 eV from measured absorption, photoemission and detrapping energies (root mean square), which misses our bar of 0.6, though an absorption also has the attraction that these leave out. The error in a change was 1.2 eV, against 2.1 for predicting none. HSE06's thermodynamic levels in two silicate glasses failed against redox potentials in melts: under 80% of pairs were in order, and changes were worse than predicting none. A melt compensates each charge and these cells don't, and the errors follow the defect's charge, by about 1 eV for each unit.", "warnings": ["Some of these results are doubtful; see the notes after them."], "definitions": "A level is the Fermi level at which two relaxed charges are equal in energy, whatever barrier lies between them. A vertical level keeps the atoms of its first charge, and has no attraction between electron and hole. Each method's edges are its own highest filled and lowest empty levels of the same cell with nothing added. They can be tail states, and they and the film's own traps can lie on the miscoordinated atoms that a fast quench leaves. U is the level at which a charge gains an electron less that at which it loses one. It is given only at sites where every carrier is on or beside the defect, and the spin on the Sn changes in both steps with no bond between anions made or broken, so its mean needn't be the difference of the mean levels. A carrier counts as spread if under about half of it lies in a sphere of 15 atoms' volume. So small a cell can't hold a shallow, hydrogen-like state. A state with no unpaired electron is spin-restricted. Each method has its own state of each charge, which is the lowest that it found, except that one with a spread carrier has to be 0.7 eV lower to count, and one with a carrier trapped elsewhere 0.5 eV. Charges that weren't tried can be lower, as the film itself can trap further carriers. A bond is any contact within 0.45 Å of the covalent radii's sum that no third atom bridges at over 80°. Formation energies have the Fermi level at the method's own valence edge, and exchange atoms with grey Sn and Si. They leave out what the glass itself gained, where undoing the defect shows a gain. If the Sn held all the change, its formal valence would be the charge plus 4. An atom's spin or share is that in its Voronoi cell.", "charges_tried": ["+1", "0", "−1", "−2"], "site": "5 of 6", "place_angstrom": [9.73, 3.69, 2.53], "bonds_of_the_Si_that_was_there_in_r2scan": "O at 1.61, O at 1.62, O at 1.63, O at 1.64 Å", "the_host_cells_atoms_by_number_of_bonds_in_r2scan": {"O": {"2": 72}, "Si": {"4": 36}}, "structure_before_relaxing_made_from_the_r2scan_host": {"lattice_angstrom": [[11.877, -0.06, -0.297], [-0.068, 11.385, -0.465], [-0.317, -0.476, 11.243]], "positions_angstrom": {"O1": [5.76, 6.25, 10.24], "O2": [6.48, -0.36, 7.38], "O3": [9.84, 4.15, 0.96], "O4": [4.8, 6.81, 7.69], "O5": [5.25, 3.54, -0.12], "O6": [11.4, 9.49, 7.95], "O7": [1.22, 1.02, 10.57], "O8": [0.94, 4.47, 8.99], "O9": [3.06, 2.71, 9.34], "O10": [4.76, 6.53, 3.7], "O11": [6.75, 5.13, 1.15], "O12": [8.39, 1.08, 6.36], "O13": [3.46, 5.29, 9.33], "O14": [11.2, 0.19, 5.59], "O15": [4.84, 10.05, 8.8], "O16": [8.43, 9.53, -0.23], "O17": [0.31, 7.93, 6.27], "O18": [10.52, 5.15, 7.31], "O19": [1.69, 4.62, 3.09], "O20": [1.73, 10.85, 5.32], "O21": [11.64, 9.66, 3.37], "O22": [7.74, 4.56, 10.16], "O23": [7.79, 10.16, 4.8], "O24": [3.38, 1.71, 6.04], "O25": [1.14, 8.69, 1.66], "O26": [3.09, -0.08, 7.99], "O27": [7.16, 10.96, 9.42], "O28": [11.54, 10.78, 1.01], "O29": [11.13, 3.67, 3.34], "O30": [5.88, 9.14, 3.41], "O31": [1.48, 3.14, 5.09], "O32": [8.21, 7.13, 0.59], "O33": [2.55, 6.49, 1.58], "O34": [5.38, 1.32, 9.15], "O35": [4.0, 4.14, 4.92], "O36": [0.9, 0.68, 3.74], "O37": [10.39, 8.42, 1.27], "O38": [9.08, 2.22, 2.79], "O39": [0.43, 2.06, 1.6], "O40": [10.5, 5.2, 9.89], "O41": [5.85, 4.47, 8.34], "O42": [8.43, 3.48, 5.41], "O43": [0.14, 6.98, 8.76], "O44": [8.76, 6.06, 5.4], "O45": [2.18, 11.55, 1.0], "O46": [9.72, 10.61, 9.69], "O47": [0.37, 5.49, 5.24], "O48": [2.37, 10.06, 9.78], "O49": [11.27, 2.87, 10.47], "O50": [2.61, 6.65, 6.09], "O51": [4.87, 4.12, 2.52], "O52": [2.78, 4.05, 7.15], "O53": [8.74, 4.79, 3.16], "O54": [9.83, 7.63, 7.18], "O55": [2.08, 3.88, 0.6], "O56": [8.58, 0.67, 0.89], "O57": [3.46, 8.61, 2.96], "O58": [8.94, 10.24, 7.17], "O59": [8.21, 9.15, 2.38], "O60": [2.93, 8.65, 7.65], "O61": [7.23, 0.16, 3.11], "O62": [4.5, 8.36, 5.51], "O63": [6.49, 4.88, 4.53], "O64": [12.04, 5.45, 0.88], "O65": [10.86, 0.6, 8.24], "O66": [10.53, 2.55, 6.63], "O67": [8.22, 3.13, 7.99], "O68": [8.02, 5.79, 7.86], "O69": [1.38, 7.4, 3.87], "O70": [1.12, 1.52, 7.31], "O71": [4.06, 1.26, -0.15], "O72": [6.72, 2.42, 1.75], "Si73": [2.38, 0.64, 6.76], "Si74": [1.17, 6.89, 5.38], "Si75": [8.08, 4.83, 4.62], "Si76": [5.0, 4.93, 3.92], "Si77": [8.91, 2.57, 6.63], "Si78": [0.38, 11.02, 4.43], "Si79": [1.68, 5.13, 1.58], "Si80": [2.34, -0.01, 11.17], "Si81": [4.96, 5.73, 8.9], "Si82": [11.41, 1.22, 6.86], "Si83": [0.97, 2.71, 0.21], "Si84": [2.16, 7.78, 2.51], "Si85": [0.64, 4.23, 4.26], "Si86": [2.52, 4.12, 8.73], "Si87": [3.27, 9.99, 8.44], "Si88": [7.87, 1.35, 2.16], "Si89": [11.62, 9.34, 1.76], "Si90": [11.41, 7.98, 7.39], "Si91": [5.91, 3.77, 1.33], "Si92": [10.19, 10.55, 8.15], "Si93": [8.62, 11.03, -0.79], "Si94": [7.47, 4.44, 8.57], "Si95": [5.99, -0.18, 8.91], "Si96": [4.7, 8.15, 3.91], "Si97": [9.28, 6.15, 6.92], "Si98": [3.75, 7.59, 6.74], "Si99": [-0.37, 5.43, 8.9], "Si100": [0.83, 0.6, 2.14], "Si101": [4.27, 1.99, 10.14], "Si102": [7.25, 6.03, -0.09], "Si103": [7.87, 10.96, 6.2], "Si104": [8.8, 8.56, 1.0], "Si105": [10.65, 4.21, 11.17], "Si106": [7.23, 10.04, 3.3], "Si107": [2.95, 3.27, 5.77], "Sn108": [9.73, 3.69, 2.53]}}, "gap_in_hse06_ev": 7.45, "gap_in_r2scan_ev": 6.3, "levels": [{"charges": "+1/0", "above_valence_edge_in_hse06_ev": 0.23, "below_conduction_edge_in_hse06_ev": 7.22, "above_valence_edge_in_r2scan_ev": -0.44, "notes_on_hse06": ["Here the spin changes on the atoms beside the Sn, and hardly on the Sn itself."]}, {"charges": "0/−1", "above_valence_edge_in_hse06_ev": 5.51, "below_conduction_edge_in_hse06_ev": 1.94, "above_valence_edge_in_r2scan_ev": 4.49}, {"charges": "−1/−2", "above_valence_edge_in_hse06_ev": 5.08, "below_conduction_edge_in_hse06_ev": 2.36, "above_valence_edge_in_r2scan_ev": 4.21}, {"charges": "0/−2", "above_valence_edge_in_hse06_ev": 5.3, "below_conduction_edge_in_hse06_ev": 2.15, "above_valence_edge_in_r2scan_ev": 4.35}], "vertical_levels": [{"from_charge": "+1", "to_charge": "0", "above_valence_edge_in_hse06_ev": 2.2, "below_conduction_edge_in_hse06_ev": 5.25}, {"from_charge": "0", "to_charge": "−1", "above_valence_edge_in_hse06_ev": 7.3, "below_conduction_edge_in_hse06_ev": 0.15}, {"from_charge": "−1", "to_charge": "0", "above_valence_edge_in_hse06_ev": 3.52, "below_conduction_edge_in_hse06_ev": 3.93}, {"from_charge": "−1", "to_charge": "−2", "above_valence_edge_in_hse06_ev": 7.59, "below_conduction_edge_in_hse06_ev": -0.14, "notes_on_hse06": ["Here it lies within the conduction band."]}, {"from_charge": "−2", "to_charge": "−1", "above_valence_edge_in_hse06_ev": 3.75, "below_conduction_edge_in_hse06_ev": 3.7}], "u_by_charge_in_hse06_ev": {"−1": -0.42}, "states_in_hse06": [{"charge": "+1", "unpaired_electrons": 1, "carriers": "on or beside the defect", "lowest_of_the_charges_tried_at_fermi_levels": "below 0.23 eV", "formation_energy_in_r2scan_ev": 5.05, "correction_included_in_hse06_ev": 0.53, "bonds_of_the_added_Sn": "O at 1.90, O at 1.92, O at 1.94, O at 2.17, O at 2.34 Å", "atoms_with_most_spin": [{"atom": "O53", "spin": 0.85, "from_the_added_atom_angstrom": 2.2, "bonds": "Si at 1.69, Sn at 2.17 Å"}], "other_minima": [{"uncorrected_energy_over_this_in_hse06_ev": 0.09, "unpaired_electrons": 1}], "unpaired_electrons_tried_in_either_method": [1], "starts": {"HSE06": 3, "r²SCAN": 9}, "largest_force_ev_per_angstrom": 0.023, "relaxed_positions_of_atoms_that_moved_over_0.15_angstrom": {"O3": [9.71, 4.06, 0.56], "O8": [1.06, 4.56, 8.93], "O11": [6.91, 5.03, 1.09], "O20": [1.75, 11.01, 5.23], "O22": [7.86, 4.74, 10.03], "O24": [3.5, 1.7, 6.24], "O26": [2.9, -0.09, 8.08], "O27": [7.08, 10.82, 9.41], "O29": [11.27, 3.52, 3.71], "O30": [5.9, 8.97, 3.4], "O31": [1.75, 3.2, 5.2], "O33": [2.41, 6.46, 1.54], "O35": [4.32, 4.02, 4.98], "O36": [0.68, 0.85, 3.72], "O38": [9.07, 1.79, 2.99], "O39": [0.1, 2.1, 1.52], "O40": [10.7, 5.38, 9.89], "O43": [0.25, 7.07, 8.66], "O44": [9.03, 5.96, 5.26], "O45": [2.08, 11.75, 1.07], "O49": [11.33, 2.95, 10.28], "O52": [3.06, 4.13, 7.23], "O53": [8.99, 4.75, 3.07], "O61": [7.04, 0.0, 3.03], "O63": [6.68, 4.99, 4.23], "O64": [11.9, 5.21, 1.01], "O68": [8.06, 5.78, 7.63], "Si85": [0.8, 4.23, 4.43], "Si88": [7.77, 1.18, 2.2], "Si97": [9.41, 6.13, 6.83], "Si99": [-0.23, 5.53, 8.85], "Si100": [0.68, 0.66, 2.14], "Si105": [10.65, 4.24, 11.01], "Si107": [3.21, 3.27, 5.89], "Sn108": [10.17, 3.15, 2.21]}}, {"charge": "0", "unpaired_electrons": 0, "lowest_of_the_charges_tried_at_fermi_levels": "above 0.23 eV and below 5.30 eV", "formation_energy_in_r2scan_ev": 4.6, "bonds_of_the_added_Sn": "O at 1.91, O at 1.92, O at 1.94, O at 1.94 Å", "unpaired_electrons_tried_in_either_method": [0], "starts": {"HSE06": 2, "r²SCAN": 9}, "largest_force_ev_per_angstrom": 0.006, "relaxed_positions_of_atoms_that_moved_over_0.15_angstrom": {"O3": [9.72, 4.07, 0.6], "O24": [3.5, 1.69, 6.23], "O26": [2.95, -0.09, 8.09], "O29": [11.34, 3.38, 3.61], "O31": [1.72, 3.14, 5.19], "O35": [4.24, 4.05, 5.01], "O38": [8.99, 1.83, 3.01], "O39": [0.28, 2.04, 1.51], "O40": [10.67, 5.31, 9.91], "O44": [8.94, 6.14, 5.37], "O49": [11.37, 2.9, 10.32], "O51": [5.02, 4.11, 2.59], "O52": [2.99, 4.1, 7.23], "O61": [7.01, 0.0, 2.97], "O63": [6.58, 5.1, 4.6], "O64": [11.95, 5.23, 1.01], "Si75": [8.17, 4.95, 4.59], "Si85": [0.8, 4.15, 4.38], "Si88": [7.78, 1.19, 2.16], "Si107": [3.16, 3.25, 5.89], "Sn108": [9.83, 3.48, 2.45]}}, {"charge": "−1", "unpaired_electrons": 1, "carriers": "on or beside the defect", "formation_energy_in_r2scan_ev": 9.09, "correction_included_in_hse06_ev": 0.28, "bonds_of_the_added_Sn": "O at 1.98, O at 1.99, O at 2.10, O at 2.10 Å", "atoms_with_most_spin": [{"atom": "Sn108", "spin": 0.48}, {"atom": "O38", "spin": 0.16, "from_the_added_atom_angstrom": 2.1, "bonds": "Si at 1.58, Sn at 2.10 Å"}, {"atom": "O3", "spin": 0.16, "from_the_added_atom_angstrom": 2.1, "bonds": "Si at 1.57, Sn at 2.10 Å"}], "other_minima": [{"uncorrected_energy_over_this_in_hse06_ev": 0.27, "unpaired_electrons": 1}], "unpaired_electrons_tried_in_either_method": [1], "starts": {"HSE06": 2, "r²SCAN": 16}, "largest_force_ev_per_angstrom": 0.048, "relaxed_positions_of_atoms_that_moved_over_0.15_angstrom": {"O3": [9.82, 4.85, 0.8], "O5": [5.13, 3.49, -0.01], "O11": [6.88, 4.96, 0.9], "O12": [8.29, 1.1, 6.54], "O17": [0.45, 8.11, 6.17], "O18": [10.63, 5.13, 7.16], "O19": [1.49, 4.68, 3.08], "O22": [7.92, 4.97, 9.99], "O29": [11.04, 3.68, 3.7], "O30": [6.05, 8.84, 3.42], "O32": [8.06, 7.2, 0.8], "O33": [2.71, 6.46, 1.65], "O38": [8.8, 1.74, 3.26], "O40": [10.65, 5.38, 9.7], "O41": [5.94, 4.59, 8.36], "O43": [0.29, 7.0, 8.53], "O44": [8.98, 5.96, 5.13], "O47": [0.46, 5.6, 5.32], "O48": [2.22, 10.11, 9.72], "O49": [11.25, 3.04, 10.56], "O51": [5.12, 4.14, 2.59], "O52": [2.96, 4.04, 7.15], "O53": [8.31, 4.5, 3.05], "O54": [9.95, 7.6, 6.91], "O56": [8.55, 0.55, 1.0], "O59": [8.4, 9.26, 2.47], "O61": [6.86, -0.08, 2.99], "O63": [6.47, 5.04, 4.8], "O64": [12.25, 5.71, 0.65], "O68": [8.11, 5.81, 7.55], "O72": [6.72, 2.27, 1.66], "Si88": [7.72, 1.12, 2.27], "Si90": [11.47, 8.03, 7.25], "Si94": [7.57, 4.6, 8.47], "Si97": [9.42, 6.1, 6.66], "Si99": [-0.25, 5.48, 8.72], "Si105": [10.73, 4.52, 11.07], "Sn108": [9.71, 3.34, 2.26]}}, {"charge": "−2", "unpaired_electrons": 0, "carriers": "on or beside the defect", "lowest_of_the_charges_tried_at_fermi_levels": "above 5.30 eV", "formation_energy_in_r2scan_ev": 13.3, "correction_included_in_hse06_ev": 1.26, "bonds_of_the_added_Sn": "O at 2.03, O at 2.06, O at 2.10 Å", "unpaired_electrons_tried_in_either_method": [0, 2], "starts": {"HSE06": 1, "r²SCAN": 20}, "largest_force_ev_per_angstrom": 0.049, "relaxed_positions_of_atoms_that_moved_over_0.15_angstrom": {"O1": [6.42, 6.25, 10.0], "O2": [6.48, -0.36, 7.59], "O3": [9.41, 5.73, -0.11], "O4": [4.93, 6.95, 7.67], "O5": [5.14, 3.44, 0.25], "O7": [1.01, 1.32, 10.41], "O8": [1.49, 4.67, 9.19], "O9": [3.33, 2.77, 9.41], "O11": [7.0, 4.98, 1.11], "O12": [8.36, 0.84, 6.2], "O13": [4.02, 5.34, 9.47], "O15": [4.7, 10.14, 8.93], "O16": [8.71, 9.37, -0.16], "O17": [0.35, 8.14, 6.16], "O18": [11.11, 5.03, 7.53], "O19": [1.58, 4.62, 3.23], "O20": [1.77, 11.08, 5.08], "O22": [7.37, 3.96, 10.12], "O23": [7.49, 9.95, 4.93], "O26": [3.12, -0.02, 7.81], "O27": [7.1, 10.64, 9.62], "O28": [11.32, 10.64, 0.95], "O29": [11.17, 3.46, 3.84], "O30": [5.92, 8.9, 3.23], "O31": [1.64, 3.39, 5.38], "O32": [7.85, 7.21, 0.92], "O33": [2.36, 6.43, 1.57], "O34": [5.54, 1.27, 9.49], "O35": [4.19, 4.21, 4.99], "O36": [0.7, 0.77, 3.51], "O37": [10.39, 8.2, 1.46], "O38": [8.98, 1.75, 3.27], "O39": [-0.05, 1.95, 1.3], "O40": [11.34, 5.82, 10.03], "O41": [6.12, 4.63, 7.95], "O42": [8.06, 3.32, 5.45], "O43": [0.71, 7.16, 8.51], "O44": [9.13, 5.68, 5.7], "O45": [1.82, 11.61, 0.72], "O47": [0.36, 5.65, 5.33], "O48": [2.08, 10.29, 9.51], "O49": [10.97, 3.28, 10.47], "O51": [5.36, 4.02, 2.81], "O52": [3.19, 4.2, 7.29], "O53": [8.63, 4.79, 3.3], "O54": [10.09, 7.37, 7.37], "O55": [1.73, 3.89, 0.72], "O56": [8.6, 0.46, 1.06], "O58": [8.88, 10.1, 7.18], "O59": [8.38, 9.25, 2.52], "O60": [3.01, 8.75, 7.56], "O61": [6.97, -0.03, 3.14], "O63": [6.6, 5.33, 4.87], "O64": [11.74, 5.47, 1.19], "O65": [10.77, 0.56, 8.12], "O66": [10.36, 2.49, 6.53], "O67": [8.09, 2.72, 7.94], "O68": [8.62, 5.29, 8.21], "O71": [3.84, 1.25, -0.17], "O72": [6.88, 2.25, 1.73], "Si73": [2.36, 0.78, 6.65], "Si75": [8.14, 4.79, 4.77], "Si76": [5.24, 5.0, 4.07], "Si77": [8.74, 2.36, 6.5], "Si78": [0.36, 11.13, 4.28], "Si79": [1.41, 5.12, 1.73], "Si80": [2.05, 0.18, 10.96], "Si81": [5.41, 5.84, 8.8], "Si83": [0.59, 2.89, 0.12], "Si85": [0.62, 4.27, 4.5], "Si86": [3.0, 4.24, 8.87], "Si87": [3.2, 10.11, 8.35], "Si88": [7.87, 1.11, 2.36], "Si90": [11.57, 8.03, 7.35], "Si91": [6.18, 3.68, 1.47], "Si93": [8.68, 10.88, -0.66], "Si94": [7.55, 4.11, 8.56], "Si95": [6.0, -0.24, 9.13], "Si97": [9.72, 5.81, 7.17], "Si99": [0.25, 5.66, 8.96], "Si100": [0.49, 0.58, 1.93], "Si101": [4.35, 1.97, 10.37], "Si102": [7.72, 5.84, -0.09], "Si103": [7.76, 10.81, 6.25], "Si104": [8.79, 8.44, 1.17], "Si105": [10.59, 4.8, 11.04], "Si106": [7.17, 9.9, 3.34], "Si107": [3.15, 3.43, 5.9], "Sn108": [9.79, 3.43, 2.32]}}], "notes_on_the_results": {"warnings": ["HSE06 often shares a hole between two O in silica, as at five of our six sites of Al there, where spin resonance finds it on one."]}}